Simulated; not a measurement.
{"formula": "HfFe4Cu", "space_group": "F-43m", "property": "relaxed structure and formation energy", "method": {"name": "r²SCAN", "program": "dft", "known_error": "On magnetic metals in our tests, it missed measured formation enthalpies by 0.08 eV per atom and volumes by 2% on average. Its competing phases and elements may have used any of our builds. Put on one zero, their energies agreed within 0.13 meV per atom in nine of ten, but about one magnetic run in fifty ended in another state."}, "notes": ["A learned potential took the relaxation's first steps, and DFT finished it. No distortion of lower symmetry was looked for, except any that an order of spins or orbitals brings, so the crystal may be unstable against one.", "The values with spin–orbit coupling rest on a further run, with no atom moved and the spins started along c. All the others leave it out.", "The hull is built from a list of measured and predicted phases of these elements, in the same method. Most of those were relaxed by a learned potential and then loosely by DFT, which in a few left the potential's cell as it was.", "In our tests the cohesive energies of 22 transition metals missed by 0.4 eV per atom on average, and a compound carries its elements' errors in proportion.", "The states at the Fermi level are averaged over about 0.1 eV.", "The formation energy is relative to hcp Hf, ferromagnetic bcc Fe and fcc Cu.", "Our list of phases has no other structure of this formula, so none was compared.", "r²SCAN puts the magnetic metals Cr, Fe and Co too low in energy beside many of their compounds, so one that has been made can seem unstable, most of all where that element is among its competing phases. In our tests, the formation energies of CoSb, Co₂P, Zr₂Co, HfCo₂, FeGe, FeSi and Cr₃Si lay about 0.1 to 0.2 eV per atom above measured ones, but those of Pt's alloys with Cr or Fe (CrPt₃, FePt, FePt₃ and Fe₃Pt) lay about as far below.", "r²SCAN can give a metal moments that are too large, or that the real one lacks, and can choose the wrong order."], "values": {"formation_energy_eV_per_atom": 0.0, "energy_above_hull_meV_per_atom": 133, "cohesive_energy_eV_per_atom": 4.82, "band_gap_eV": 0.0, "states_at_fermi_level_per_eV_per_atom": 0.38, "unenhanced_sommerfeld_coefficient_mJ_per_K2_per_mol_of_atoms": 0.9, "density_g_per_cm3": 9.61, "volume_Å3_per_atom": 13.4, "magnetic_order": "ferromagnetic", "kind_of_order_is_decided_in_this_method": true, "net_moment_μB_per_formula_unit": 8.93, "formation_energy_with_spin_orbit_eV_per_atom": -0.001, "band_gap_with_spin_orbit_eV": 0.0, "states_at_fermi_level_with_spin_orbit_per_eV_per_atom": 0.39, "dimensions_of_bonding": 3, "is_polar": false, "nearest_neighbours_Å": {"Fe–Fe": 2.41, "Fe–Cu": 2.84, "Hf–Fe": 2.84}, "neighbours": {"Hf": "12 Fe at 2.84 Å and 4 Cu at 2.97 Å", "Fe": "6 Fe (3 at 2.41 and 3 at 2.44 Å), 3 Hf at 2.84 Å and 3 Cu at 2.84 Å [icosahedron]", "Cu": "12 Fe at 2.84 Å and 4 Hf at 2.97 Å"}, "lowest_mixture_of_other_formulas": [{"formula": "HfFe5", "space_group": "F-43m", "share_of_atoms": 0.8, "formation_energy_eV_per_atom": -0.133, "structure_is_by_analogy": true}, {"formula": "HfCu5", "space_group": "F-43m", "share_of_atoms": 0.2, "formation_energy_eV_per_atom": -0.133, "structure_is_by_analogy": true}], "energy_above_that_mixture_meV_per_atom": 133}, "structure": {"cell": {"a": 6.851}, "sites": [["Hf", "4a", 0, 0, 0], ["Fe", "16e", 0.6257, 0.6257, 0.6257], ["Cu", "4c", 0.25, 0.25, 0.25]], "relaxed_in": "r²SCAN", "before_relaxation": {"source": "a calculated one from the Alexandria database", "space_group": "F-43m", "cell": {"a": 6.757}, "sites": [["Hf", "4a", 0, 0, 0], ["Fe", "16e", 0.6238, 0.6238, 0.6238], ["Cu", "4c", 0.25, 0.25, 0.25]]}}, "run_times": {"relaxation_and_ground_state": ["The learned potential PET-OMat, first guess at the structure, which DFT may not use (6 atoms): 8 s on 4 vCPUs (Intel Xeon).", "r²SCAN single point, 2 runs (6 atoms, spin-polarised): 16 s (5×5×5 k-mesh) and 21 s (432 k-points, light settings) on 4 vCPUs (Intel Xeon).", "r²SCAN relaxation (6 atoms, 8×8×8 k-mesh, spin-polarised, 5 steps): 17 s on 4 vCPUs (AMD EPYC).", "r²SCAN relaxation, 3 runs (12 atoms, 256 k-points, spin-polarised): from 21 s (5 steps) to 39 s (7 steps) on 16 vCPUs (AMD EPYC), summing to 87 s.", "r²SCAN single point, 10 runs: from 7 s (6 atoms, 432 k-points, light settings) to 48 s (12 atoms, 256 k-points, spin-polarised, light settings) on 4 vCPUs, summing to 4.1 min.", "r²SCAN single point (12 atoms, 500 k-points, spin-polarised): 13 s on 16 vCPUs (AMD EPYC).", "r²SCAN single point with band energies (6 atoms, 10×10×10 k-mesh, bands at 108 k-points, spin-polarised): 26 s on 4 vCPUs (AMD EPYC).", "r²SCAN single point with density of states (6 atoms, 6×6×6 k-mesh, 12×12×12 k-mesh for the density of states, spin-polarised): 17 s on 4 vCPUs (AMD EPYC).", "r²SCAN+SOC single point with density of states (6 atoms, 6×6×6 k-mesh, 12×12×12 k-mesh for the density of states): 21 s on 16 vCPUs (AMD EPYC).", "Together these used 56 vCPU-minutes."]}}